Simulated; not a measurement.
{"formula": "Sn2S3", "space_group": "Pnma", "property": "point defect", "of": {"defect": "P on S's site", "site": ["S", "4c", 0.0199, 0.25, 0.3935]}, "method": {"name": "DD-RSH-CAM supercell at one k-point, with the atoms relaxed from where r²SCAN+rVV10 left them after a search in PBEsol, and corrected for its size, with r²SCAN+rVV10's changes of energy in a larger supercell of 120 atoms", "program": "VASP 6.6.1, with our DFT code for the band gap and the permittivities, and pydefect 0.10.1 for the correction", "known_error": "Four deep acceptors' levels were 0.4 to 1.2 eV deeper than measured; those tests had no larger supercell and no relaxation in the hybrid."}, "notes": ["Only the nearest neighbours are listed, so longer bonds may be left out. An element's sites are numbered in the order in which the structure lists them."], "caution": "Some of these results are doubtful; see the notes after them.", "values": {"host_band_gap_eV": 1.47, "stable_charges": null, "transition_levels": [{"charges": "0/-1", "above_valence_band_eV": null, "below_conduction_band_eV": null}]}, "structure": {"cell": {"a": 8.974, "b": 3.758, "c": 14.084}, "sites": [["Sn", "4c", 0.0213, 0.25, 0.1682], ["Sn", "4c", 0.163, 0.25, 0.5517], ["S", "4c", 0.0199, 0.25, 0.3935], ["S", "4c", 0.1633, 0.25, 0.996], ["S", "4c", 0.2844, 0.25, 0.7122]], "relaxed_in": "r²SCAN+rVV10", "starting_structure": "a measured one from the Crystallography Open Database"}, "ground_state": {"method": "r²SCAN+rVV10", "program": "our DFT code", "energy_above_hull_meV_per_atom": 0, "magnetic_order": "none"}, "notes_on_the_results": {"notes": ["Charges from +3 to −1 were calculated, in a supercell of 60 atoms whose images lie 9.7 Å apart. There, at one mean-value k-point, away from Γ, VASP relaxed 61 defect structures with PBEsol, and then, with r²SCAN+rVV10, the best at each charge that the defect held. A relaxation stops, often at its first step in the second functional, once it is predicted to gain under 4 meV more in the first or 8 meV in the second, and that gain is counted. One that runs out of steps may have up to 50 meV left. The size correction (after Kumagai and Oba) uses a static permittivity of 16 to 21 by axis. Each of three sites of S had its own search through the charges. The numbers here are for the site S1, on which the defect costs least in PBEsol at a charge of −1.", "VASP then relaxed the perfect cell and five of the defect's structures in DD-RSH-CAM, on the same lattice but without dispersion forces. The perfect cell's atoms moved by up to 0.04 Å, which gained 0.09 eV, and the defect's structures were given the same moves beforehand. The valence-band top is the perfect cell's highest level, moved by r²SCAN's step from its k-point to the true top. The gap of 1.47 eV is DD-RSH-CAM's by our DFT code on r²SCAN's structure, plus the 0.09 eV by which relaxing widened it at the cell's k-point. These values leave out spin–orbit coupling, which hardly changes the ground state's gap. DD-RSH-CAM's share of exact exchange falls from 100% at short range to 12% at long range, which is the inverse of the crystal's electronic permittivity, and is half way between at 0.4 Å.", "At a charge of +1 it was run only without spin, between two states that have spin. So a lower state there may have been missed, and the level that skips it isn't settled.", "A charge of +2 isn't counted, since its last carriers are probably the band's own, which only so small a cell holds near the defect.", "A carrier is widely spread in the hybrid. In so small a cell its exchange with itself and the size correction then make its level too deep, so that isn't settled. In our tests such acceptors came out 0.15 to 0.35 eV deeper than measured.", "With r²SCAN+rVV10, VASP also relaxed the states that are stable or nearly so in a larger supercell, of 120 atoms whose images lie 14.4 Å apart, and corrected them likewise. That changed their energies by +0.04 eV at +1 and −0.01 eV at −1. DD-RSH-CAM wasn't run in that cell, and its energies at those charges are given the same changes.", "As the Fermi level rises through the gap, the defect's charge seems to go from +2 to 0, then −1. (+2/0) isn't settled, and came out 0.03 eV above the valence-band top and 1.44 eV below the conduction-band bottom. It takes more than one electron at once, but there the charge +1 lies 0.06 eV higher, so near that a negative U isn't shown. (0/−1) isn't settled, and came out 0.22 eV above the valence-band top and 1.25 eV below the conduction-band bottom.", "Counting from the valence-band top, the study from r²SCAN+rVV10's energies, in HSE06's gap of 1.2 eV, has (0/−1) not settled.", "At a charge of −1, it has 4 Sn at 2.55 to 2.99 Å, where S had 3 Sn at 2.55 to 2.60 Å. At a charge of 0, with one unpaired electron, it has 4 Sn at 2.55 to 2.93 Å, where S had 3 Sn at 2.55 to 2.60 Å. At a charge of +2, with one unpaired electron, it has 1 S at 2.08 Å and 2 Sn at 2.59 Å, where S had 3 Sn at 2.55 to 2.60 Å (of which 1 Sn is now 2.81 Å away), and lies 0.5 Å off the site, and one S atom has moved 1.2 Å towards the defect's site.", "At a charge of +3 it can rearrange, but the best such structure that was found misses being stable by 0.25 eV where it comes nearest: it has 1 S at 2.12 Å and 2 Sn at 2.49 to 2.64 Å, where S had 3 Sn at 2.55 to 2.60 Å (of which 1 Sn is now 3.89 Å away), and lies 1.1 Å off the site, and one S atom has moved 0.8 Å towards the defect's site.", "The defect's own relaxation in DD-RSH-CAM gained 0.09 eV at +3, 0.04 eV at +2, 0.04 eV at +1, 0.03 eV at 0 and 0.03 eV at −1. At a charge of +2 and 0 a carrier has a wide orbital, which in so small a cell gains up to 0.19 eV too much by exchange with itself, so it may be bound that much less. At a charge of 0 the hybrid started from a structure that may spread the hole too far in so polar a crystal, so its level may be deeper.", "The following capture's numbers are only for information, and aren't settled, since its level isn't. At a charge of 0 the defect can capture an electron from the conduction-band bottom, which frees 1.25 eV. The atoms then move, by 1.7 amu^½ Å in mass-weighted distance, and give 0.16 eV to phonons, so the emission peaks at 1.10 eV. Of that relaxation, 0.08 eV is the correction for the cell's size, mostly for the ions' polarisation beyond it. The motion and its forces are only those within the cell. They relax too little within the cell for the phonons' energy to be told from noise, but by a classical estimate the band is 0.21 eV wide at half its height at 300 K. As it came, that energy is 32 meV, for a Huang–Rhys factor of 4.9, which is only for information. The two states' parabolas cross 1.9 eV up, which is the classical barrier to capture without light. Any error in DD-RSH-CAM's gap passes into these energies.", "At a charge of +3 at least one starting structure didn't settle, or rearranged the whole cell, and is left out. That near the valence-band top, and at so high a charge, (+2/0) may not lie in the gap at all, given the error of the correction for the cell's size.", "The levels on the other sites are only for information, and are from r²SCAN+rVV10's energies in the first supercell, counted from HSE06's valence-band top. On S2 it costs 0.28 eV more in mid-gap, and has (+1/−1) unsettled at 0.27 eV. On S3 it costs 0.54 eV more in mid-gap, and has (+1/−1) unsettled at 0.22 eV. So a lower state on another site may have been missed.", "The remaining notes are on the crystal's structure and ground state.", "At its size, the gap in r²SCAN+rVV10 is typically 20 to 40% too narrow, by our tests, and can be under half the real one."]}, "run_times": {"this_property": ["Our DFT code, r²SCAN DFPT permittivity and Born charges with their ground state (20 atoms, 48 k-points, further k-points of its own for the field's response): 86 s on 16 vCPUs (AMD EPYC).", "Our DFT code, RPA@r²SCAN dielectric matrix at one q-point with its ground state (20 atoms, 2 k-points, 1,981 empty bands, 150 eV screening cutoff): 2.2 min on 16 vCPUs (Intel Xeon).", "Our DFT code, DD-RSH-CAM single point (20 atoms, 32 k-points): 1.7 min on 32 vCPUs (AMD EPYC).", "Our DFT code, DD-RSH-CAM's screened stand-in single point with band energies (20 atoms, 32 k-points, bands at 6 k-points): 12 min on 32 vCPUs (Intel Xeon).", "Our DFT code, r²SCAN single point, 2 runs (20 atoms): 13 s (20 k-points) and 23 s (84 k-points) on 4 vCPUs (AMD EPYC).", "Our DFT code, r²SCAN single point with band energies, 3 runs (20 atoms, 48 k-points): from 8 s (bands at 18 k-points) to 13 s (bands at 75 k-points) on 16 vCPUs (AMD EPYC), summing to 31 s.", "Our DFT code, r²SCAN single point with band energies, 2 runs (20 atoms): 23 s (48 k-points, bands at 5 k-points) and 55 s (42 k-points, bands at 4 k-points) on 4 vCPUs (AMD EPYC).", "Our DFT code, HSE06 single point with band energies (20 atoms, 32 k-points, bands at 6 k-points): 1.7 min on 32 vCPUs (AMD EPYC).", "Our DFT code, r²SCAN DFPT Γ-point phonons, permittivity and Born charges with their ground state (20 atoms, 48 k-points, further k-points of its own for the field's response): 94 s on 16 vCPUs (AMD EPYC).", "pydefect, finite-size charge corrections, 76 runs: 2 to 4 s each on 4 vCPUs, summing to 2.8 min.", "Its runs, timed or not, include those on the perfect crystal, and the semilocal search for the defect's structures."]}}